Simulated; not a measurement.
{"formula": "Rb2RuTa3O12", "space_group": "R-3m", "property": "orbital make-up of the electronic states", "method": {"name": "r²SCAN, with Löwdin's projections of the states", "program": "our DFT code", "known_error": "In our tests on 61 crystals, our DFT code and VASP agreed within 0.05 eV on a centre and 1 point on a share nine times in ten, but another choice of orbitals often changes a share by 10 to 60% of itself, and typically moves a centre by 0.1 eV, or by 0.3 for an early metal's d and 0.7 for a metal's p."}, "notes": ["Our DFT code projects the states on free atoms' orbitals, made orthogonal by Löwdin's method, and our own script averages over energy, so counts and shares are approximate.", "A shell's centre is the mean energy of the middle 80% of its filled states, over all its element's atoms, and its marks are the means around their 10% and 90% points. Its count includes its share of the bonds, so a formally empty shell has one too.", "What a shell has below the lowest energy that is counted, as in the 2s bands of N, O and F, is left out, so its count can be short.", "Energies are from the valence-band top, and states are counted down to −12 eV, or −17 for Rb 4p. A shell may have gaps between its marks, so its centre is a mean and needn't be a level. Weight in a distant band can pull a mark far out, and the centre too.", "The shares of the highest filled and the lowest empty state are means over any states that are degenerate with them. Those within 0.3 eV can differ, since a flatter band nearby can outweigh that state.", "The rest of the states lies in shells that aren't named, such as most elements' outer s, or in no orbital, as between the atoms. Most metals' empty p shells aren't projected on, so their neighbours' counts and shares take in part of that weight.", "These states are calculated without spin–orbit coupling, which would split Rb 4p and Ta 5d.", "The remaining notes are on the crystal's structure and ground state.", "The magnetic orders were compared without spin–orbit coupling, which is strong on Ru, and can change which is lowest.", "r²SCAN can choose the wrong magnetic order, or give one to a crystal that really has none."], "caution": "The crystal's structure or ground state is in some doubt; see the notes after the results.", "structure": {"cell": {"a": 7.372, "c": 17.78}, "sites": [["Rb", "6c", 0, 0, 0.3823], ["Ru", "3a", 0, 0, 0], ["Ta", "9d", 0.5, 0, 0.5], ["O", "18h", 0.12, 0.88, 0.9401], ["O", "18h", 0.1258, 0.8742, 0.189]], "relaxed_in": "r²SCAN", "starting_structure": "a calculated one from the Alexandria database"}, "values": {"filled_shells": {"Rb 4p": {"electrons_per_atom": 6.0, "centre_eV": -9.61, "lower_mark_eV": -9.7, "upper_mark_eV": -9.5}, "Ru 4d": {"electrons_per_atom": 5.3, "centre_eV": -5.53, "lower_mark_eV": -7.1, "upper_mark_eV": -1.7}, "Ta 5d": {"electrons_per_atom": 2.3, "centre_eV": -3.92, "lower_mark_eV": -5.8, "upper_mark_eV": -2.1}, "O 2p": {"electrons_per_atom": 4.8, "centre_eV": -2.74, "lower_mark_eV": -5.6, "upper_mark_eV": -0.9}}, "shares_within_0.3_eV_of_the_valence_band_top_percent": {"O 2p": 61, "Ru 4d": 34, "Ta 5d": 1, "the rest": 4}, "shares_within_0.3_eV_of_the_conduction_band_bottom_percent": {"O 2p": 59, "Ru 4d": 36, "Ta 5d": 2, "the rest": 3}, "shares_of_the_highest_filled_state_percent": {"O 2p": 55, "Ru 4d": 39, "the rest": 6}, "shares_of_the_lowest_empty_state_percent": {"O 2p": 53, "Ru 4d": 41, "the rest": 6}, "other_spins_edge_below_the_valence_band_top_eV": 0.5, "other_spins_edge_above_the_conduction_band_bottom_eV": 0.33, "top_and_bottom_have_opposite_spins": false}, "ground_state": {"method": "r²SCAN", "program": "our DFT code", "energy_above_hull_meV_per_atom": 45, "magnetic_order": "ferromagnetic", "kind_of_order_is_decided_in_this_method": false}, "notes_on_the_results": {"notes": ["The highest energy at which Rb 4p holds most of the states is −9.53 eV, and the next band begins 2.00 eV above that.", "The remaining notes are on the crystal's structure and ground state.", "The magnetic order is undecided, since the lowest states are too close to rank with confidence. The spins lie 7.3 Å or more apart and hardly couple, so they would be paramagnetic at all but the lowest temperatures.", "The gap depends on the order: in r²SCAN and on the same k-points, another state, with opposed spins and no net moment, has a gap that is 0.11 eV wider.", "Without a U, the gap in r²SCAN of a compound with moments on an open d shell can be several times too narrow."]}, "run_times": {"this_property": ["Our DFT code, r²SCAN single point with density of states (18 atoms, 5×5×5 k-mesh, 9×9×9 k-mesh for the density of states, spin-polarised): 56 s on 16 vCPUs (Intel Xeon)."]}}